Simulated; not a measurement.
{"formula": "LaRuRhB2", "space_group": "F222", "property": "optical response and colour of a metal", "method": {"name": "r²SCAN", "program": "dft", "known_error": "In our tests on 21 metals, its reflectance near 633 nm missed the measured one by 4 percentage points in the median, but by 19 to 28 in copper, TiN and AuAl₂, and in an earlier test by 38 in VN."}, "notes": ["The spectrum is that of independent particles, without local fields or spin–orbit coupling. The free electrons' damping isn't calculated, but taken as 0.1 eV. The transitions between bands are smeared by 0.1 eV, and their lifetimes, which would smooth peaks and dips, are left out.", "A reflectance is a flat surface's at normal incidence, and the colour is that of its mirror reflection in daylight. They and ε are means over polarisations. The film is free-standing and has that mean ε, and the sunlight is AM1.5G. The sphere is far smaller than the wavelength, and a value for a range is a mean over photon energy.", "r²SCAN misplaces the f levels of La, so the transitions from or to them are unreliable.", "The lowest plasmon is taken as the first energy at which ε₁ rises through zero with an ε₂ under 2, or under 5 if that zero is sharp. The strongest peak of energy loss can lie far higher. Over 8 eV ε₁ often grazes zero, so the plasmon can be many eV wide, and another zero could have counted. Its energy hasn't been tested against measurement."], "structure": {"cell": {"a": 6.305, "b": 9.234, "c": 10.392}, "sites": [["La", "4a", 0, 0, 0], ["La", "4c", 0.25, 0.25, 0.25], ["Ru", "8g", 0, 0, 0.365], ["Rh", "8h", 0.25, 0.25, 0.6169], ["B", "8f", 0, 0.3299, 0], ["B", "8i", 0.25, 0.5679, 0.25]], "relaxed_in": "r²SCAN", "starting_structure": "a guess, made by putting other elements into another crystal's structure, and relaxing or resizing it with learned potentials"}, "values": {"unscreened_plasma_energy_of_free_electrons_eV": 3.16, "least_unscreened_plasma_energy_over_polarisations_eV": 2.71, "polarisation_of_plasmon_and_onset": "along b", "lowest_plasmon_eV": 13.72, "interband_onset_eV": null, "reflectance_percent": {"450 nm": 48, "550 nm": 48, "633 nm": 46, "650 nm": 46}, "permittivity_at_633_nm": {"ε1": 13, "ε2": 17}, "interband_ε2": {"0.5 eV": 30, "0.75 eV": 23, "1 eV": 19, "1.25 eV": 13, "1.5 eV": 13, "2 eV": 17, "3 eV": 16, "5 eV": 8.1}, "colour_CIELAB": {"L*": 75, "a*": -2, "b*": 0, "C*": 2}, "sunlight_absorbed_by_an_opaque_piece_percent": 52, "daylight_through_a_10_nm_film_percent": 22, "width_of_hyperbolic_range_eV": 0.0, "absorption_of_a_small_sphere_in_water_um2_per_um3": {"400 to 700 nm": 11, "700 to 1350 nm": 5.5}, "mean_interband_ε2_from_800_to_2500_nm": 19}, "ground_state": {"method": "r²SCAN", "program": "dft", "energy_above_hull_meV_per_atom": 0, "magnetic_order": "none"}, "notes_on_the_results": {"notes": ["The free electrons' plasma energy is 3.16 eV (3.0 along a, 3.7 along b and 2.7 along c). The plasmon is given for light polarised along b, where the crystal conducts best. That polarisation's ε₁ first rises through zero at 1.11 eV, but with an ε₂ of 13 that is too damped to count as a plasmon. The lowest zero that is sharp, or has little loss, is the plasmon at 13.72 eV.", "Up to 8 eV, the mean ε₂ of the transitions between bands has a local peak of 21 at 2.4 eV. For light polarised along b, the ε₂ of the transitions between bands is already over 1 at 0.3 eV, the lowest energy that is looked at, so no onset is given. A clear window, in which it stays under 1 just above the plasmon, is looked for only where the plasmon lies under 5 eV.", "At 633 nm, depending on the polarisation, it reflects 47% along a, 43% along b and 48% along c, a contrast of 4 points by the unrounded values.", "Between 0.5 and 5 eV, a small sphere of it in water absorbs with its most prominent peak at 1.17 eV, where its cross-section for each volume is 6.1 μm² per μm³ and ε is 2.5 + 12i for the polarisation that absorbs most. By 5 eV that cross-section has risen further, to 53. The sphere's plasmon needs ε₁ near −3.5 and a small ε₂.", "From 5.38 eV to 7.56 eV, ε₁ is negative for one polarisation and positive for another, and that is the widest of several such stretches. But to count as hyperbolic it has to be larger in size than ε₂ in both, and no such range is 0.05 eV wide. Within that stretch it comes nearest at 5.78 eV, where ε is 1.8 + 9.3i along a, −1.5 + 7.9i along b and 0.46 + 7.1i along c."]}, "run_times": {"this_property": ["r²SCAN single point with independent-particle optics (10 atoms, 8×8×8 k-mesh, 91 empty bands, k·p interpolation between the k-points): 38 min on 4 vCPUs (AMD EPYC)."]}}